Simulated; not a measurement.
{"material": "AlN with In on 33.3% of the cation sites, stress-free", "series": ["AlN with 16 X on cation sites, in a cell of 48 formula units, stress-free: the element X changes", "AlN with n In on cation sites, in a cell of 48 formula units, stress-free: the number n changes"], "method": "Plane-wave PAW DFT in our DFT code, with static nuclei, in a neutral periodic cell of 48 formula units, Al32In16N48. Structures were searched with the learned potential PET-MAD, which also proposed the steps, and relaxed on r²SCAN+rVV10's forces at the k-point (¼, ¼, ¼). Values in r²SCAN, PBEsol and LDA are each relaxed again in that functional, on its own lattice, and HSE06's are single points on the r²SCAN+rVV10 structures. Energies, gaps and charges are taken on four k-points that include Γ, after a search for lower electronic states, which also tries spin in the main method, and in the others if the gap is narrow. A gap is between the last filled and the first empty level there, a defect's included. The smooth cutoff is centred at 570 eV, or 510 eV in HSE06. The cell's size and c/a are free, and it keeps its hexagonal shape. The cations are in one fixed quasi-random arrangement. Coordinations are Hoppe's effective ones, with their weighted bond lengths. The dopants' and vacancies' sites aren't searched again in the reversed state, so it can differ in energy. Uniform reversal is a climbing elastic band on which the columns of atoms along c are held in step. The atoms are otherwise free. A barrier is its top over the starting state. That top wasn't tested for a second unstable direction, so a lower way may lie beside it. The polarisation is half the charge that a reversal moves along c, by Berry phases. Those phases, and the images' and the reversed state's energies, are at (¼, ¼, ¼). The steepest slope is the field along c at which the band's own path would run downhill throughout. Nothing is relaxed in a field, so it only estimates the intrinsic coercive field. Real films switch by nuclei and moving walls, at lower fields. The free path holds no atoms, and its barrier depends on the cell's size. It was searched with PET-MAD, on which its way between the saddles rests. The other methods have only the saddle that is highest in the main one.", "known_errors": ["The checks against measurements give mean differences, for r²SCAN+rVV10 unless another method is named. Our marks were set beforehand. A value's is in brackets, and changes between compositions or stresses have to be within 50% of their size, with 80% going the right way.", "The polarisation, against the remanent one of AlScN, AlBN, AlYN, AlGdN, GaScN and ZnMgO films: 7% off on 15 values (mark 10%); the changes are 37% off; 6 of 6 go the right way. This met our marks.", "The steepest slope of a uniform reversal's energy against its polarisation, in stress-free cells, against alloy films' coercive fields: 4.0 times as large on 9 values (mark 50%). This missed our marks. In clamped AlScN it's 6 times. Films switch by nuclei and moving walls.", "That slope's relative changes, against those of coercive fields: the changes are 39% off; 12 of 14 go the right way. This met our marks.", "Barriers have no measured values. Other dopants weren't checked, nor the effects of vacancies.", "VASP's r²SCAN+rVV10 differs by 1% on 6 barriers (of 228 meV per formula unit on average).", "In undoped crystals, on 24 barriers (of 409 meV per formula unit on average), the differences from the RPA are 3% for r²SCAN+rVV10, 4% for r²SCAN, 8% for PBEsol, 4% for LDA and 2% for HSE06.", "The free path is searched twice, the second time harder, and the lower sound one is kept. ", "Our DFT code warns that the Berry phases' mesh is coarse, but 2×2×4 k-points changed 7 polarisations by 0.2% at most.", "Another quasi-random arrangement of the dopants changed 12 uniform barriers by 4% on average, and 19 meV per formula unit at most."], "starting_state": {"r²SCAN+rVV10": {"a_A": 3.242, "c_A": 5.225, "c_over_a": 1.612, "mean_u": 0.3798, "least_and_most_buckling_of_a_column_A": [0.45, 0.75], "volume_per_cation_site_A3": 23.78, "by_element": {"Al": {"coordination": 4.0, "bond_A": 1.909, "bader_charge_e": 2.49}, "In": {"coordination": 4.0, "bond_A": 2.128, "bader_charge_e": 1.55}, "N": {"coordination": 3.7, "bond_A": 1.951, "bader_charge_e": -2.18}}}, "gap_eV": {"r²SCAN+rVV10": 2.45, "HSE06": 3.23}}, "uniform_reversal": {"by the layered hexagonal structure": {"motion": "Each buckled layer flattens, and buckles the other way.", "barrier_meV_per_formula_unit": {"r²SCAN+rVV10": 346.7, "r²SCAN": 355.7, "PBEsol": 317.4, "LDA": 324.9, "HSE06": 350.5}, "polarisation_uC_per_cm2": {"r²SCAN+rVV10": 125.7, "r²SCAN": 125.3, "PBEsol": 125.5, "LDA": 127.8}, "steepest_slope_as_a_field_there_and_back_MV_per_cm": {"r²SCAN+rVV10": [36.5, 36.8], "r²SCAN": [37.4, 37.8], "PBEsol": [33.7, 34.0], "LDA": [34.8, 35.1]}, "reversed_state's_energy_meV_per_formula_unit": {"r²SCAN+rVV10": -0.2, "r²SCAN": -0.2, "PBEsol": -0.2, "LDA": -0.2}, "r²SCAN+rVV10": {"anions'_mean_travel_against_the_cations_A": 1.257, "effective_charge_of_an_anion_over_that_travel_e": -2.97, "images": {"charge_switched_uC_per_cm2": [0.0, 7.3, 17.6, 32.6, 54.9, 86.4, 126.4, 165.8, 197.0, 219.0, 233.9, 244.1, 251.4], "energy_meV_per_formula_unit": [0.0, 20.5, 74.3, 152.6, 241.8, 317.5, 347.1, 317.9, 242.1, 152.7, 74.2, 20.5, -0.2], "largest_force_left_eV_per_A": 0.03}}, "top": {"r²SCAN+rVV10": {"a_A": 3.425, "c_A": 4.493, "c_over_a": 1.312, "mean_u": 0.5006, "least_and_most_buckling_of_a_column_A": [-0.01, 0.0], "volume_per_cation_site_A3": 22.82, "by_element": {"Al": {"coordination": 4.1, "bond_A": 1.953, "bader_charge_e": 2.51}, "In": {"coordination": 4.6, "bond_A": 2.159, "bader_charge_e": 1.63}, "N": {"coordination": 4.0, "bond_A": 2.003, "bader_charge_e": -2.22}}}, "gap_eV": {"r²SCAN+rVV10": 1.94, "HSE06": 2.68}}}}, "lowest_free_path_found": {"search": "PET-MAD relaxed 10 paths, towards 1 reversed state. The one that was kept, by its r²SCAN+rVV10 top, began as the route by the layered hexagonal structure, taken by single columns. It has 20 high summits in PET-MAD, of which r²SCAN+rVV10 refined 1.", "barrier_meV_per_formula_unit": {"r²SCAN+rVV10": 95.4, "r²SCAN": 89.0, "PBEsol": 93.3, "LDA": 98.7, "HSE06": 87.4}, "r²SCAN+rVV10": {"barrier_eV_per_cell": 4.58, "barrier_over_the_lowest_uniform_one": 0.28, "columns_at_the_top": {"under a fifth of the way": 9, "on their way": 1, "over four fifths of the way": 14}}, "top": {"r²SCAN+rVV10": {"a_A": 3.25, "c_A": 5.339, "c_over_a": 1.643, "mean_u": 0.5272, "least_and_most_buckling_of_a_column_A": [-0.79, 0.78], "volume_per_cation_site_A3": 24.42, "by_element": {"Al": {"coordination": 3.9, "bond_A": 1.899, "bader_charge_e": 2.49}, "In": {"coordination": 4.0, "bond_A": 2.13, "bader_charge_e": 1.56}, "N": {"coordination": 3.6, "bond_A": 1.943, "bader_charge_e": -2.18}}}, "gap_eV": {"r²SCAN+rVV10": 2.02, "HSE06": 2.78}}}, "changes": {"from": "AlN, stress-free", "the barrier to uniform reversal by the layered hexagonal structure, in meV per formula unit": {"r²SCAN+rVV10": 120.5, "r²SCAN": 120.9, "PBEsol": 122.9, "LDA": 130.8, "HSE06": 126.9, "methods_agree_on_the_sign": "yes"}, "the barrier on the lowest free path found, in meV per formula unit": {"r²SCAN+rVV10": 0.4, "r²SCAN": -2.4, "PBEsol": 0.8, "LDA": 2.7, "HSE06": -4.6, "methods_agree_on_the_sign": "no"}, "the polarisation that reverses by the layered hexagonal structure, in μC/cm²": {"r²SCAN+rVV10": -9.3, "r²SCAN": -9.4, "PBEsol": -8.3, "LDA": -8.2, "methods_agree_on_the_sign": "yes"}}, "r²SCAN+rVV10_structure_at_the_top_by_the_layered_hexagonal_structure": {"cell_A": [[10.275, 0.0, 0.0], [0.0, 11.864, 0.0], [0.0, 0.0, 8.986]], "fractional_positions": {"Al": "0.9968 0.0123 0.9701; 0.1577 0.2464 0.9701; 0.9956 0.1622 0.2298; 0.9933 0.0076 0.4709; 0.1575 0.2479 0.4708; 0.9940 0.1666 0.7104; 0.1567 0.4111 0.7170; 0.9948 0.6729 0.2293; 0.1555 0.9267 0.2256; 0.9919 0.4983 0.4794; 0.9902 0.6663 0.7115; 0.1549 0.9229 0.7155; 0.3309 0.1687 0.2252; 0.5063 0.4118 0.2222; 0.5071 0.2484 0.4630; 0.3362 0.4943 0.9683; 0.5060 0.7451 0.9581; 0.5062 0.9206 0.2310; 0.5129 0.7520 0.4793; 0.5096 0.9133 0.7086; 0.8352 0.2464 0.9603; 0.6712 0.1627 0.2365; 0.6727 0.9995 0.4721; 0.8337 0.2476 0.4776; 0.6747 0.1617 0.7028; 0.8334 0.4126 0.7120; 0.6669 0.4996 0.9606; 0.8374 0.9233 0.2360; 0.6739 0.5000 0.4755; 0.8324 0.7533 0.4764; 0.6741 0.6682 0.7115; 0.8375 0.9208 0.7054", "In": "0.1631 0.4103 0.2220; 0.9966 0.4920 0.9650; 0.1639 0.7560 0.9700; 0.1592 0.7540 0.4704; 0.3354 0.9972 0.9723; 0.5049 0.2518 0.9736; 0.3372 0.0028 0.4692; 0.3286 0.1670 0.7184; 0.5073 0.4150 0.7164; 0.3366 0.6705 0.2190; 0.3342 0.4921 0.4699; 0.3318 0.6698 0.7195; 0.6694 0.0003 0.9692; 0.8318 0.4085 0.2228; 0.8289 0.7570 0.9666; 0.6710 0.6688 0.2231", "N": "0.9940 0.0057 0.2280; 0.1585 0.2318 0.2254; 0.9959 0.1675 0.4750; 0.1482 0.4082 0.4798; 0.9970 0.0059 0.7136; 0.1480 0.2515 0.7168; 0.9959 0.1710 0.9659; 0.1771 0.4048 0.9609; 0.9967 0.5157 0.2369; 0.1497 0.7613 0.2221; 0.9827 0.6587 0.4817; 0.1497 0.9313 0.4632; 0.9966 0.4982 0.7088; 0.1456 0.7620 0.7185; 0.9950 0.6629 0.9607; 0.1484 0.9319 0.9785; 0.3383 0.0002 0.2241; 0.5053 0.2458 0.2333; 0.3316 0.1867 0.4578; 0.5199 0.4096 0.4620; 0.3318 0.9815 0.7180; 0.5161 0.2370 0.7029; 0.3200 0.1757 0.9862; 0.5042 0.4294 0.9757; 0.3466 0.4894 0.2088; 0.5052 0.7674 0.2248; 0.3498 0.6740 0.4713; 0.5183 0.9119 0.4791; 0.3175 0.4887 0.7301; 0.5182 0.7540 0.7131; 0.3474 0.6598 0.9675; 0.5048 0.9005 0.9611; 0.6687 0.9999 0.2370; 0.8349 0.2332 0.2291; 0.6711 0.1637 0.4677; 0.8318 0.4116 0.4823; 0.6724 0.0006 0.7048; 0.8325 0.2468 0.7093; 0.6815 0.1720 0.9718; 0.8166 0.4041 0.9530; 0.6580 0.4947 0.2221; 0.8465 0.7637 0.2388; 0.6712 0.6648 0.4798; 0.8363 0.9202 0.4731; 0.6842 0.5081 0.7143; 0.8320 0.7571 0.7050; 0.6580 0.6582 0.9552; 0.8497 0.9279 0.9693"}}, "run_times": ["one route's r²SCAN+rVV10 relaxations and elastic bands in our DFT code, with starts and steps from PET-MAD (96 atoms): 777 s on 4 vCPUs (AMD EPYC).", "a search for paths with PET-MAD, and its r²SCAN+rVV10 saddles in our DFT code (96 atoms): 2,321 s on 8 vCPUs (AMD EPYC).", "a search for paths with PET-MAD, and its r²SCAN+rVV10 saddles in our DFT code (96 atoms): 5,420 s on 16 vCPUs (AMD EPYC).", "r²SCAN+rVV10 single points in our DFT code, with a search for lower electronic states and Bader charges (96 atoms): 389 s on 16 vCPUs (AMD EPYC).", "the phases, bands and saddle relaxed again in r²SCAN, in our DFT code, with steps from PET-MAD (96 atoms): 540 s on 8 vCPUs (AMD EPYC).", "r²SCAN single points in our DFT code, with a search for lower electronic states (96 atoms): 46 s on 16 vCPUs (AMD EPYC).", "the phases, bands and saddle relaxed again in PBEsol, in our DFT code, with steps from PET-MAD (96 atoms): 492 s on 8 vCPUs (AMD EPYC).", "PBEsol single points in our DFT code, with a search for lower electronic states (96 atoms): 48 s on 16 vCPUs (AMD EPYC).", "the phases, bands and saddle relaxed again in LDA, in our DFT code, with steps from PET-MAD (96 atoms): 440 s on 8 vCPUs (AMD EPYC).", "LDA single points in our DFT code, with a search for lower electronic states (96 atoms): 47 s on 16 vCPUs (AMD EPYC).", "HSE06 single points in our DFT code, with a search for lower electronic states (96 atoms): 38 s on one H200.", "r²SCAN+rVV10 single points in our DFT code, with a search for lower electronic states and Berry phases (96 atoms): 105 s on 8 vCPUs (AMD EPYC).", "r²SCAN single points in our DFT code, with a search for lower electronic states and Berry phases (96 atoms): 101 s on 16 vCPUs (AMD EPYC).", "PBEsol single points in our DFT code, with a search for lower electronic states and Berry phases (96 atoms): 78 s on 16 vCPUs (AMD EPYC).", "LDA single points in our DFT code, with a search for lower electronic states and Berry phases (96 atoms): 57 s on 16 vCPUs (AMD EPYC)."]}